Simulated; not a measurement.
{"series": "Ions by the loss of thf from MF3(thf), in the gas", "what_changes": "the central atom, M", "about": "These values are gathered from the members' own records, and the series may have further members that aren't given here. A pair of members is compared in the methods that have both. The methods disagree on it if two put it in opposite orders, each by more than any stated margin, and it's otherwise too close to tell if one is within that margin. Signs are counted likewise. A percentage is null where the mean size is within the margin. Agreement between methods doesn't show that they're right.", "quantities": [{"quantity": "the threshold at 0 K of dissociative ionisation, in eV", "methods_and_checks": ["A threshold is the least energy that an electron has to bring for the parts at rest, with no barrier or resonance calculated, and a negative one means that the step gives out energy. Single points in PySCF, in a triple-zeta basis with diffuse functions (quadruple zeta for CCSD(T)), on ωB97X-D3(BJ) structures, with a shared spin–orbit shift and, unless the value is vertical, zero-point energy. A member may never have been made. Each ion has the lowest form that any start reached. Other isomers weren't searched for, and may lie lower. The check that follows covers only the members that are marked as within it. On 16 measured thresholds of dissociative ionisation (of halomethanes, three hydrides and three carbonyls), ωB97M-V is off by a mean of 0.25 eV (2.1%), which passes the limit of 3% that was set beforehand, as do its trends."], "members": [{"member": "e⁻ + BF3(thf) → BF3⁺ + THF + 2 e⁻", "note": "ωB97M-V is 0.41 eV from CCSD(T) for this value, so the main value is unsure.", "ωB97M-V": 15.95, "PBE0-D3(BJ)": 15.73, "r²SCAN-D4": 15.54, "B2GP-PLYP-D3(BJ)": 16.16, "CCSD(T)": 16.36}, {"member": "e⁻ + AlF3(thf) → AlF3⁺ + THF + 2 e⁻", "note": "ωB97M-V is 0.43 eV from CCSD(T) for this value, so the main value is unsure.", "ωB97M-V": 15.83, "PBE0-D3(BJ)": 15.6, "r²SCAN-D4": 15.46, "B2GP-PLYP-D3(BJ)": 16.09, "CCSD(T)": 16.25}, {"member": "e⁻ + GaF3(thf) → GaF3⁺ + THF + 2 e⁻", "ωB97M-V": 15.25, "PBE0-D3(BJ)": 15.02, "r²SCAN-D4": 14.93, "B2GP-PLYP-D3(BJ)": 15.55}, {"member": "e⁻ + InF3(thf) → InF3⁺ + THF + 2 e⁻", "ωB97M-V": 14.28, "PBE0-D3(BJ)": 14.04, "r²SCAN-D4": 13.9, "B2GP-PLYP-D3(BJ)": 14.56}], "agreement": {"margin": 0.05, "all methods": {"on_each_member's_sign": {"agree": 4, "disagree": 0}, "on_each_pair's_order": {"agree": 6, "disagree": 0}}, "PBE0-D3(BJ) against ωB97M-V": {"on_each_member's_sign": {"agree": 4, "disagree": 0}, "on_each_pair's_order": {"agree": 6, "disagree": 0}, "mean_difference": -0.23, "mean_absolute_difference_as_percent_of_the_mean_size": 1.5, "mean_absolute_difference_in_changes_between_members_as_percent_of_their_mean_size": 1.1}, "r²SCAN-D4 against ωB97M-V": {"on_each_member's_sign": {"agree": 4, "disagree": 0}, "on_each_pair's_order": {"agree": 6, "disagree": 0}, "mean_difference": -0.37, "mean_absolute_difference_as_percent_of_the_mean_size": 2.4, "mean_absolute_difference_in_changes_between_members_as_percent_of_their_mean_size": 5.0}, "B2GP-PLYP-D3(BJ) against ωB97M-V": {"on_each_member's_sign": {"agree": 4, "disagree": 0}, "on_each_pair's_order": {"agree": 6, "disagree": 0}, "mean_difference": 0.263, "mean_absolute_difference_as_percent_of_the_mean_size": 1.7, "mean_absolute_difference_in_changes_between_members_as_percent_of_their_mean_size": 5.2}, "CCSD(T) against ωB97M-V": {"on_each_member's_sign": {"agree": 2, "disagree": 0}, "on_each_pair's_order": {"agree": 1, "disagree": 0}, "mean_difference": 0.415, "mean_absolute_difference_as_percent_of_the_mean_size": 2.6, "mean_absolute_difference_in_changes_between_members_as_percent_of_their_mean_size": 8.3}}}, {"quantity": "the threshold at 0 K of dissociative attachment, with the electron on what remains, in eV", "methods_and_checks": ["A threshold is the least energy that an electron has to bring for the parts at rest, with no barrier or resonance calculated, and a negative one means that the step gives out energy. Single points in PySCF, in a triple-zeta basis with diffuse functions (quadruple zeta for CCSD(T)), on ωB97X-D3(BJ) structures, with a shared spin–orbit shift and, unless the value is vertical, zero-point energy. A member may never have been made. Each ion has the lowest form that any start reached. Other isomers weren't searched for, and may lie lower. Thresholds of attachment aren't checked against measurements."], "members": [{"member": "e⁻ + BF3(thf) → BF3⁻ + THF", "ωB97M-V": 1.32, "PBE0-D3(BJ)": 1.11, "r²SCAN-D4": 1.12, "B2GP-PLYP-D3(BJ)": 1.3, "CCSD(T)": 1.38}, {"member": "e⁻ + AlF3(thf) → AlF3⁻ + THF", "ωB97M-V": 0.83, "PBE0-D3(BJ)": 0.57, "r²SCAN-D4": 0.63, "B2GP-PLYP-D3(BJ)": 0.78, "CCSD(T)": 0.76}, {"member": "e⁻ + GaF3(thf) → GaF3⁻ + THF", "ωB97M-V": -0.42, "PBE0-D3(BJ)": -0.51, "r²SCAN-D4": -0.49, "B2GP-PLYP-D3(BJ)": -0.31}, {"member": "e⁻ + InF3(thf) → InF3⁻ + THF", "ωB97M-V": -1.13, "PBE0-D3(BJ)": -1.22, "r²SCAN-D4": -1.23, "B2GP-PLYP-D3(BJ)": -1.09}], "agreement": {"margin": 0.05, "all methods": {"on_each_member's_sign": {"agree": 4, "disagree": 0}, "on_each_pair's_order": {"agree": 6, "disagree": 0}}, "PBE0-D3(BJ) against ωB97M-V": {"on_each_member's_sign": {"agree": 4, "disagree": 0}, "on_each_pair's_order": {"agree": 6, "disagree": 0}, "mean_difference": -0.163, "mean_absolute_difference_as_percent_of_the_mean_size": 17.6, "mean_absolute_difference_in_changes_between_members_as_percent_of_their_mean_size": 7.3}, "r²SCAN-D4 against ωB97M-V": {"on_each_member's_sign": {"agree": 4, "disagree": 0}, "on_each_pair's_order": {"agree": 6, "disagree": 0}, "mean_difference": -0.143, "mean_absolute_difference_as_percent_of_the_mean_size": 15.4, "mean_absolute_difference_in_changes_between_members_as_percent_of_their_mean_size": 5.7}, "B2GP-PLYP-D3(BJ) against ωB97M-V": {"on_each_member's_sign": {"agree": 4, "disagree": 0}, "on_each_pair's_order": {"agree": 6, "disagree": 0}, "mean_difference": 0.02, "mean_absolute_difference_as_percent_of_the_mean_size": 5.9, "mean_absolute_difference_in_changes_between_members_as_percent_of_their_mean_size": 6.3}, "CCSD(T) against ωB97M-V": {"on_each_member's_sign": {"agree": 2, "disagree": 0}, "on_each_pair's_order": {"agree": 1, "disagree": 0}, "mean_difference": -0.005, "mean_absolute_difference_as_percent_of_the_mean_size": 6.0, "mean_absolute_difference_in_changes_between_members_as_percent_of_their_mean_size": 26.5}}}]}